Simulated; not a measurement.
{"formula": "PtCu2Au6", "space_group": "C2/m", "property": "electric field gradients and quadrupole couplings", "method": {"name": "r²SCAN", "program": "dft", "known_error": "These runs use's own PAW data, which differ from the ground state's."}, "notes": ["The gradients are for atoms at rest. Vzz is the tensor's principal value of largest size. A coupling is the size of eQVzz/h, for the isotope's tabulated quadrupole moment Q (Stone, IAEA, INDC(NDS)-0833, 2021). A site's number counts its element's sites in the structure's order.", "Spin–orbit coupling is left out, which can move the gradients at and beside Pt and Au. In our tests it moved some heavy elements' by next to nothing, and Bi's in Bi₂Se₃ by over half.", "We haven't compared a gradient at Pt with measurement, so the known error doesn't cover it."], "caution": "Some of these results are doubtful; see the notes after them.", "values": {"sites": {"Pt": {"Vzz_1e21_V_per_m2": 1.26, "asymmetry": 0.99}, "Cu": {"Vzz_1e21_V_per_m2": 0.88, "asymmetry": 0.22, "isotope": "63Cu", "quadrupole_coupling_size_MHz": 4.66, "highest_NQR_line_MHz": 2.35}, "Au1": {"Vzz_1e21_V_per_m2": -8.88, "asymmetry": 0.08, "Vzz_axis": "towards a neighbouring Au", "isotope": "197Au", "quadrupole_coupling_size_MHz": 118, "highest_NQR_line_MHz": 58.8}, "Au2": {"Vzz_1e21_V_per_m2": 4.16, "asymmetry": 0.93, "Vzz_axis": "along c (along its bonds to Au and Cu)", "isotope": "197Au", "quadrupole_coupling_size_MHz": 55.0, "highest_NQR_line_MHz": 31.2}, "Au3": {"Vzz_1e21_V_per_m2": 5.18, "asymmetry": 0.72, "Vzz_axis": "at 20° to its shortest bond (to Cu)", "isotope": "197Au", "quadrupole_coupling_size_MHz": 68.6, "highest_NQR_line_MHz": 37.2}}}, "structure": {"cell": {"a": 9.039, "b": 4.04, "c": 8.463, "beta": 111.63}, "sites": [["Pt", "2a", 0, 0, 0], ["Cu", "4i", 0.3416, 0, 0.4436], ["Au", "4i", 0.0207, 0, 0.3481], ["Au", "4i", 0.3185, 0, 0.7599], ["Au", "4i", 0.3385, 0, 0.1171]], "relaxed_in": "r²SCAN", "starting_structure": "a calculated one from the Alexandria database"}, "ground_state": {"method": "r²SCAN", "program": "dft", "energy_above_hull_meV_per_atom": 48, "magnetic_order": "none"}, "notes_on_the_results": {"notes": ["By Löwdin's projections in the DFT code, Au1's d orbitals hold 9.75 electrons, and dxy + dx²−y² − (dxz + dyz)/2 − dz² is +0.02, with z along the axis of Vzz; Au2's d orbitals hold 9.76 electrons, and dxy + dx²−y² − (dxz + dyz)/2 − dz² is −0.01, with z along the axis of Vzz; Au3's d orbitals hold 9.75 electrons, and dxy + dx²−y² − (dxz + dyz)/2 − dz² is −0.01, with z along the axis of Vzz. These counts move charge from anions to cations, so they compare only between sites with like neighbours, and to about 0.03 electron. A positive imbalance makes Vzz more positive, but uneven p orbitals, which aren't counted, often outweigh it.", "The gradient at Pt is what is left of large parts that cancel.", "The gradient at Au1, Au2 and Au3 is less sure than the known error says. Those of linear gold(I) were 11 to 38% too small, and those of square-planar gold(III) up to 1.9 mm/s off, most of all where the measured one is near zero.", "At Pt and Cu, a coarser mesh of k-points may change the gradient by up to a quarter, or by 0.04 × 10²¹ V/m² where it is small.", "Where the asymmetry is near 1, Vzz's sign and axis say little."]}, "run_times": {"this_property": ["r²SCAN single point with electric field gradients (9 atoms, 2,880 k-points): 90 s on 16 vCPUs (Intel Xeon).", "r²SCAN single point with electric field gradients on a coarser k-mesh as a check (9 atoms, 1,512 k-points): 45 s on 16 vCPUs (Intel Xeon).", "r²SCAN single point (9 atoms, 675 k-points): 15 s on 16 vCPUs (AMD EPYC).", "Together these used 40 vCPU-minutes."]}}